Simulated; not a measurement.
{"formula": "ZnSe", "space_group": "F-43m", "property": "a dopant's or impurity's charge states, levels and formation energy", "of": {"defect": "interstitial N"}, "series": ["Guests between the atoms in ZnSe (F-43m)", "N between the atoms in different crystals"], "results": {"r²SCAN": {"method": {"name": "r²SCAN supercell at one k-point, searched from several starting structures in PBEsol, corrected for its size, and set against HSE06's band edges, with the energies of the states that are stable or nearly so from a larger supercell of 128 atoms", "program": "VASP 6.6.1 for the supercells and the alignment of the band edges, and our DFT code for the host's permittivities, gap in HSE06 and competing phases, with our own scripts for the search, the relaxations and the size correction", "known_error": "As it's run here, against 10 measured levels of interstitials (all in Si or Ge), this method was 0.08 eV off on average, or 7% of the gap (18% at worst), where guessing mid-gap is 27% off. Any that it didn't find in the gap (2) count as at its edge. That passed our mark. The tests of the method as it's run here weren't blind: the calculation, and our rules for which values count, were refined after results on those cases had been seen, though nothing was fitted to them. Formation energies were checked only for 8 interstitial 3d metals in Si, and were 0.43 eV (16%) from measured ones on average, and mostly too low.", "formation_energies": "They are VASP's, all raised by 0.11 eV, which is our DFT code's difference from it on single points at a charge of 0, each with its own elements. That is because VASP's PAW files here are lighter."}, "values": {"host_band_gap_in_HSE06_eV": 2.42, "stable_charges": [1, 0, -1], "transition_levels": [{"charges": "+1/0", "above_valence_band_eV": 0.7, "below_conduction_band_eV": 1.72}, {"charges": "0/-1", "above_valence_band_eV": 1.84, "below_conduction_band_eV": 0.58}], "formation_energy_with_fermi_level_at_valence_band_top_eV": {"+2": 4.63, "+1": 4.08, "0": 4.78, "-1": 6.62, "-2": 9.49, "-3": 12.26}, "formation_energy_with_fermi_level_in_mid_gap_eV": 4.78, "growth_for_these_energies": {"favours_the_defect": "most", "chemical_potentials_from_elements_at_0_K_eV": {"N": -1.03}, "in_equilibrium_with": ["N₂ gas at 1000 K and 1 bar"]}, "unpaired_electrons": {"+1": 2, "0": 1, "-1": 0}}, "bader_charges": {"method": "Bader's partition of r²SCAN's density in our DFT code, on VASP's structures and spins, in units of e. They are usually much smaller than formal charges.", "by_the_cell's_charge": {"+1": {"guest": -1.0, "nearest_neighbours": [{"element": "Zn", "count": 2, "mean_charge": 0.94, "in_the_perfect_crystal": 0.84}, {"element": "Se", "count": 1, "mean_charge": 0.28, "in_the_perfect_crystal": -0.84}]}, "0": {"guest": -1.04, "nearest_neighbours": [{"element": "Zn", "count": 2, "mean_charge": 0.95, "in_the_perfect_crystal": 0.84}, {"element": "Se", "count": 1, "mean_charge": -0.07, "in_the_perfect_crystal": -0.84}]}, "−1": {"guest": -1.28, "nearest_neighbours": [{"element": "Zn", "count": 2, "mean_charge": 0.93, "in_the_perfect_crystal": 0.84}, {"element": "Se", "count": 1, "mean_charge": -0.24, "in_the_perfect_crystal": -0.84}]}}}, "second_code": {"method": "Our DFT code repeated the stable states in r²SCAN as single points on VASP's structures and spins, with its own PAW files and its own energies of the elements. It then searched each for a lower electronic state, with the spin free and the atoms held. The structures, the band edges, any change in a larger supercell and any hydrogen-like estimate are taken from the first calculation, so those aren't checked.", "levels_above_valence_band": {"(+1/0)": {"VASP_eV": 0.7, "dft_eV": 0.7, "difference_as_percent_of_the_gap": 0.0}, "(0/−1)": {"VASP_eV": 1.84, "dft_eV": 1.82, "difference_as_percent_of_the_gap": -1.0}}, "formation_energy_from_the_elements_in_mid_gap": {"VASP_eV": 3.64, "dft_eV": 3.75, "difference_as_percent": 2.9}, "search_by_charge": {"+1": "It found no state more than 0.05 eV lower.", "0": "It found no state more than 0.05 eV lower.", "−1": "It found no state more than 0.05 eV lower."}}, "g0w0": {"method": "Our DFT code ran G₀W₀ from r²SCAN, without spin–orbit coupling, on the host's own cell, with a k-mesh of 4×4×4, and on the defect's closed shells, with the supercell's 54 sites and one k-point. A closed shell's quasiparticle gives the level with the atoms held, and our own code corrects that for the cell's size, taking its charge as a point. VASP's energy of the relaxation that follows is added where an electron leaves, and subtracted where one arrives. A level that takes several electrons at once is the mean of its steps. These levels weren't converged in the cell's size or checked against measurements, and a d or f level can depend strongly on the functional from which G₀W₀ starts.", "host's_gap_eV": 2.77, "levels": {"(0/−1)": {"r²SCAN's_level_as_percent_of_HSE06's_gap": 76, "G₀W₀'s_level_above_its_valence_band_eV": 2.12, "as_percent_of_its_gap": 77, "steps": [{"from_charge": -1, "to_charge": 0, "G₀W₀'s_level_with_the_atoms_held_eV": 1.58, "r²SCAN's_relaxation_energy_eV": 0.55, "change_in_a_larger_supercell_eV": -0.01}]}}}}, "HSE06": {"method": {"name": "HSE06 supercell at one k-point, with the atoms relaxed from where r²SCAN left them after a search in PBEsol, and corrected for its size, with r²SCAN's changes of energy in a larger supercell of 128 atoms", "program": "Our DFT code, after the semilocal runs in VASP 6.6.1, with our own scripts for the search, the relaxations and the size correction", "known_error": "As it's run here, against 9 measured levels of interstitials (all in Si or Ge), this method was 0.13 eV off on average, or 12% of the gap (28% at worst), where guessing mid-gap is 26% off. Any that it didn't find in the gap (2) count as at its edge. That missed our pass mark, since it lacked over a fifth of the levels. It gave no value for 1 more. The tests of the method as it's run here weren't blind: the calculation, and our rules for which values count, were refined after results on those cases had been seen, though nothing was fitted to them."}, "values": {"host_band_gap_eV": 2.42, "stable_charges": [1, 0, -1], "transition_levels": [{"charges": "+1/0", "above_valence_band_eV": 0.66, "below_conduction_band_eV": 1.77}, {"charges": "0/-1", "above_valence_band_eV": 1.86, "below_conduction_band_eV": 0.57}], "capture_of_a_carrier": {"charge_before": 1, "captures": "electron", "zero_phonon_line_eV": 1.77, "relaxation_energy_eV": 0.57, "mean_phonon_energy_meV": 55, "huang_rhys_factor": null, "classical_barrier_to_nonradiative_capture_eV": 0.63, "emission_peak_if_radiative_eV": 1.2, "emission_width_at_300_K_eV": 0.47}}}, "DD-RSH-CAM": {"method": {"name": "DD-RSH-CAM supercell at one k-point, with the atoms relaxed from where r²SCAN left them after a search in PBEsol, and corrected for its size, with r²SCAN's changes of energy in a larger supercell of 128 atoms", "program": "Our DFT code, after the semilocal runs in VASP 6.6.1, with our own scripts for the search, the relaxations and the size correction", "known_error": "As it's run here, against 9 measured levels of interstitials (all in Si or Ge), this method was 0.23 eV off on average, or 20% of the gap (54% at worst), and mostly too high, where guessing mid-gap is 26% off. Any that it didn't find in the gap (2) count as at its edge. That missed our pass mark, since it lacked over a fifth of the levels. It gave no value for 1 more. The tests of the method as it's run here weren't blind: the calculation, and our rules for which values count, were refined after results on those cases had been seen, though nothing was fitted to them."}, "values": {"host_band_gap_eV": 3.08, "stable_charges": [1, 0, -1], "transition_levels": [{"charges": "+1/0", "above_valence_band_eV": 0.97, "below_conduction_band_eV": 2.11}, {"charges": "0/-1", "above_valence_band_eV": 2.35, "below_conduction_band_eV": 0.73}], "capture_of_a_carrier": {"charge_before": 1, "captures": "electron", "zero_phonon_line_eV": 2.11, "relaxation_energy_eV": 0.63, "mean_phonon_energy_meV": 58, "huang_rhys_factor": null, "classical_barrier_to_nonradiative_capture_eV": 0.88, "emission_peak_if_radiative_eV": 1.48, "emission_width_at_300_K_eV": 0.5}}}}, "formation_energy_from_the_elements_in_mid_gap": {"about": "The guest comes from its element at 0 K, and any atom that it replaces returns to its own, so no compound limits their chemical potentials. The Fermi level is in the middle of HSE06's gap, and each method has its own lowest charge there. The elements have r²SCAN's structures and magnetic orders in each method, but for weak moments and moves worth under 0.05 eV, and any change that r²SCAN found in a larger supercell is added in each. Unless it's noted otherwise, the r²SCAN and rev-vdW-DF2 values are VASP's, shifted by our DFT code's difference from it on single points in r²SCAN. The HSE06 value comes from the same code and supercells as its levels, with no dispersion forces. The rev-vdW-DF2 value comes from single points in VASP on r²SCAN's structures and spins, at each charge within 0.5 eV of the lowest in r²SCAN. HSE06's and rev-vdW-DF2's formation energies haven't been checked against measurements.", "r²SCAN": {"program": "VASP, shifted towards our DFT code", "charge": 0, "energy_eV": 3.75}, "HSE06": {"program": "our DFT code", "charge": 0, "energy_eV": 4.04, "by_charge_with_fermi_level_at_valence_band_top_eV": {"+1": 3.39, "0": 4.04, "−1": 5.9}}, "rev-vdW-DF2": {"program": "VASP, shifted towards our DFT code", "charge": 0, "energy_eV": 3.64}, "agreement": {"on_the_sign": "they agree", "spread_eV": 0.4, "spread_as_percent_of_the_mean_size": 10}}, "explaining_quantities": {"about": "These are for the first supercell, and the charges that came out stable, except those whose energy is only an estimate. Each functional relaxes from the last one's structure, and stops once it's predicted to gain under 8 meV more (16 in r²SCAN, after its first step), so distances may be a few hundredths of an Å off its own minimum, or still the last one's. One k-point can split bonds that should be equal, by as much as 6% for a soft centre in a narrow gap, and so a splitting of that size doesn't show a real distortion. A guest's move off its site may be false too. Orbitals are Kohn–Sham ones at the supercell's one k-point, which misses the band edges, and count from that functional's own valence-band top with no correction for the cell's charge, so they aren't transition levels. The nearest atoms needn't all be bonded.", "host_band_edges_on_r²SCAN's_structure_with_the_mean_potentials_aligned": {"r²SCAN": {"valence_band_top_eV": 0.0, "conduction_band_bottom_eV": 1.87}, "HSE06": {"valence_band_top_eV": -0.34, "conduction_band_bottom_eV": 2.08}}, "host_static_permittivity_in_r²SCAN_principal_values": [9.5, 9.5, 9.5], "r²SCAN": {"moments_and_shares": "within VASP's atomic spheres", "by_charge": {"+1": {"nearest_atoms_Å": {"Se": [1.76, 3.37], "Zn": [2.0, 2.06]}, "largest_move_of_a_host_atom_Å": 0.81, "the_cell's_moment_μB": 2, "moment_on_the_guest_μB": 0.65, "highest_filled_orbital": {"eV": -0.15, "percent_on_the_guest": 0}, "lowest_empty_orbital": {"eV": 0.55, "percent_on_the_guest": 21}}, "0": {"nearest_atoms_Å": {"Se": [1.84], "Zn": [1.94, 1.98, 3.32]}, "largest_move_of_a_host_atom_Å": 0.93, "the_cell's_moment_μB": 1, "moment_on_the_guest_μB": 0.51, "highest_filled_orbital": {"eV": 0.46, "percent_on_the_guest": 19}, "lowest_empty_orbital": {"eV": 1.47, "percent_on_the_guest": 55}}, "-1": {"nearest_atoms_Å": {"Zn": [1.87, 1.91, 2.98], "Se": [1.89]}, "largest_move_of_a_host_atom_Å": 0.89, "the_cell's_moment_μB": 0, "highest_filled_orbital": {"eV": 1.15, "percent_on_the_guest": 49}, "lowest_empty_orbital": {"eV": 2.99, "percent_on_the_guest": 0}}}}, "HSE06": {"moments_and_shares": "Hirshfeld's and Voronoi's, in our DFT code", "by_charge": {"+1": {"nearest_atoms_Å": {"Se": [1.72, 3.4], "Zn": [2.03, 2.08]}, "largest_move_of_a_host_atom_Å": 0.8, "the_cell's_moment_μB": 2, "moment_on_the_guest_μB": 0.81, "highest_filled_orbital": {"eV": -0.19, "percent_on_the_guest": 0}, "lowest_empty_orbital": {"eV": 1.3, "percent_on_the_guest": 20}}, "0": {"nearest_atoms_Å": {"Se": [1.83], "Zn": [1.94, 1.99, 3.32]}, "largest_move_of_a_host_atom_Å": 0.93, "the_cell's_moment_μB": 1, "moment_on_the_guest_μB": 0.66, "highest_filled_orbital": {"eV": 0.39, "percent_on_the_guest": 17}, "lowest_empty_orbital": {"eV": 2.17, "percent_on_the_guest": 57}}, "-1": {"nearest_atoms_Å": {"Zn": [1.87, 1.9, 2.99], "Se": [1.88]}, "largest_move_of_a_host_atom_Å": 0.89, "the_cell's_moment_μB": 0, "highest_filled_orbital": {"eV": 1.05, "percent_on_the_guest": 47}, "lowest_empty_orbital": {"eV": 3.6, "percent_on_the_guest": 0}}}}, "DD-RSH-CAM": {"moments_and_shares": "Hirshfeld's and Voronoi's, in our DFT code", "by_charge": {"+1": {"nearest_atoms_Å": {"Se": [1.72, 3.4], "Zn": [2.05, 2.1]}, "largest_move_of_a_host_atom_Å": 0.79, "the_cell's_moment_μB": 2, "moment_on_the_guest_μB": 0.9, "highest_filled_orbital": {"eV": -0.2, "percent_on_the_guest": 0}, "lowest_empty_orbital": {"eV": 1.86, "percent_on_the_guest": 21}}, "0": {"nearest_atoms_Å": {"Se": [1.82], "Zn": [1.95, 1.99, 3.32]}, "largest_move_of_a_host_atom_Å": 0.92, "the_cell's_moment_μB": 1, "moment_on_the_guest_μB": 0.72, "highest_filled_orbital": {"eV": 0.47, "percent_on_the_guest": 17}, "lowest_empty_orbital": {"eV": 3.04, "percent_on_the_guest": 58}}, "-1": {"nearest_atoms_Å": {"Se": [1.87], "Zn": [1.87, 1.91, 2.97]}, "largest_move_of_a_host_atom_Å": 0.89, "the_cell's_moment_μB": 0, "highest_filled_orbital": {"eV": 1.11, "percent_on_the_guest": 44}, "lowest_empty_orbital": {"eV": 4.25, "percent_on_the_guest": 0}}}}}, "structure": {"host": {"relaxed_in": "r²SCAN", "relaxed_by": "our DFT code", "cell": {"a": 5.667}, "sites": [["Zn", "4a", 0, 0, 0], ["Se", "4c", 0.25, 0.25, 0.25]], "starting_structure": "a measured one from the Crystallography Open Database"}, "defect_in_r²SCAN": {"supercell_vectors_Å": [[-8.5, 0.0, 8.5], [0.0, 8.5, 8.5], [-8.5, 8.5, 0.0]], "the_16_nearest_atoms_from_the_guest_by_charge_Å": {"+1": [["Se", 1.73, -0.15, -0.29], ["Zn", -0.63, 1.39, 1.3], ["Zn", -0.69, -1.33, -1.41], ["Se", -1.9, -0.04, 2.78], ["Se", -1.89, 2.86, -0.13], ["Se", -1.92, -2.85, 0.0], ["Se", -1.91, 0.08, -2.93], ["Zn", 2.68, -1.64, 1.58], ["Zn", 2.69, 1.72, -1.77], ["Zn", -3.37, -1.41, 1.38], ["Se", 0.9, 2.78, 2.68], ["Zn", -3.36, 1.48, -1.52], ["Se", 0.9, -2.74, -2.82], ["Se", 0.96, -2.81, 2.76], ["Se", 0.96, 2.87, -2.92], ["Zn", -0.45, -1.38, 4.2]], "0": [["Se", 1.74, -0.21, -0.54], ["Zn", -0.54, 1.39, 1.24], ["Zn", -0.74, -1.25, -1.34], ["Zn", 2.65, -1.42, 1.41], ["Se", -1.9, 0.04, 2.75], ["Se", -1.96, -2.83, -0.01], ["Se", -1.86, 2.9, -0.14], ["Se", -1.9, 0.13, -2.95], ["Zn", 2.66, 1.74, -1.61], ["Zn", -3.36, -1.36, 1.38], ["Se", 1.01, -2.7, 2.69], ["Zn", -3.33, 1.54, -1.54], ["Se", 0.93, 2.82, 2.65], ["Se", 0.84, -2.72, -2.86], ["Se", 1.02, 2.94, -2.92], ["Zn", -0.43, -1.32, 4.15]], "-1": [["Zn", -0.52, 1.57, 0.89], ["Se", 1.65, 0.01, -0.93], ["Zn", -0.86, -0.87, -1.46], ["Zn", 2.6, -1.15, 0.91], ["Se", -1.99, 0.25, 2.4], ["Se", -2.06, -2.65, -0.39], ["Se", 0.99, -2.47, 2.27], ["Se", -1.85, 3.11, -0.5], ["Zn", 2.5, 1.93, -1.97], ["Zn", -3.41, -1.17, 1.02], ["Se", -1.91, 0.32, -3.3], ["Zn", -0.47, -1.1, 3.71], ["Se", 0.89, 3.05, 2.3], ["Zn", -0.47, -3.92, 0.94], ["Se", 0.79, -2.52, -3.2], ["Zn", -3.33, 1.75, -1.9]]}}}, "notes": {"on all the methods": ["Charges from +3 to −3 were calculated, in a supercell of 54 atoms whose images lie 12.0 Å apart. There, at one mean-value k-point, away from Γ, VASP relaxed 93 defect structures with PBEsol, and then, with r²SCAN, the best at each charge that the defect held. A relaxation stops, often at its first step in the second functional, once it is predicted to gain under 4 meV more in the first or 8 meV in the second (16 after its first step), and that gain is counted. One that runs out of steps may have up to 50 meV left. The size correction (after Kumagai and Oba) uses a static permittivity of 9.5. Of the structures in PBEsol, 40 began from random places, at charges of +1, 0, −1 and −2, and ten of these came to no usable end. Where PBEsol left other forms near the best there, the lowest few were relaxed in r²SCAN too. Last, 13 in PBEsol began from the best structure of a nearby charge. That stage found no clearly lower state that is counted.", "Only its likeliest places and some random ones were calculated, so a lower one may have been missed.", "A guest that takes a host atom's site, and leaves that atom between the others, can count as this defect too, but the search often misses such forms. The values aren't compared with those of the two as separate defects, which may cost less.", "Only the nearest neighbours are listed, so longer bonds may be left out.", "Every value leaves out spin–orbit coupling, which in r²SCAN narrows the host's gap by 0.12 eV (7%).", "The host was relaxed with its symmetry kept. On a coarser k-mesh that both codes took, VASP's gap with the supercell's PAW files differs from our DFT code's in HSE06 by −0.020 eV (−0.8%), and in DD-RSH-CAM by −0.033 eV (−1.1%).", "DD-RSH-CAM's share of exact exchange comes from the electronic permittivity in r²SCAN, and wasn't made self-consistent. Fitted to the screening in the random-phase approximation on r²SCAN's bands, its inverse range is 1.23 Å⁻¹.", "The search can still miss a lower structure. In 91 settled defects of a random sample, twelve further random starting structures at each charge that they held lowered the least energy at some Fermi level by over 0.1 eV in 11, in r²SCAN's first supercell. The median of those falls was 0.4 eV (17% of the gap), and the largest 1.9 eV. Counting unstable charges too, 27 of 424 states fell by over 0.1 eV. This record's values include no such further random structures.", "To scale any error here, 0.1 eV is 4.1% of this crystal's gap in HSE06. The tests and other runs of ours that the methods' notes cite mostly used earlier builds of the programs."], "on r²SCAN": ["Aligned by the mean electrostatic potential, HSE06's valence-band top lies 0.34 eV below r²SCAN's, and its conduction-band bottom 0.21 eV above r²SCAN's, whose gap is 1.87 eV with the supercell's settings. Unless it is said below, a deep level stays put while those edges move, so its depth changes by that edge's shift.", "With r²SCAN, VASP also relaxed the states that are stable or nearly so in a larger supercell, of 128 atoms whose images lie 16.0 Å apart, and corrected them likewise. That changed their energies by 0.00 eV at +1, 0.00 eV at 0 and −0.01 eV at −1. The results include those changes, while the structures and the relaxation that follows a capture are the first cell's. Any other charge takes the change of the nearest one that was repeated. Counting from the valence-band top, the first cell alone gave (+1/0) at 0.70 eV; (0/−1) at 1.85 eV.", "At a charge of −1, it has 2 Zn at 1.87 to 1.91 Å and 1 Se at 1.89 Å, and one Se atom has moved 0.9 Å away from it. At a charge of 0, with one unpaired electron and 73% of the atoms' spin on one N, it has 1 Se at 1.84 Å and 2 Zn at 1.94 to 1.98 Å, and one Se atom has moved 0.9 Å away from it. At a charge of +1, with two unpaired electrons and 74% of the atoms' spin on one N and one Se, it has 1 Se at 1.76 Å and 2 Zn at 2.00 to 2.06 Å, and one Se atom has moved 0.8 Å away from it.", "At a charge of −3 it or the atoms near it can rearrange, but the best such structure that was found misses being stable by 0.80 eV where it comes nearest: it has 4 Zn at 1.94 Å.", "From its element at 0 K, whatever else that would form, it costs 1.03 eV less.", "The atoms then move, by 4.1 amu^½ Å in mass-weighted distance, and give 0.42 eV to phonons, so the emission peaks at 1.30 eV. Of that relaxation, 0.11 eV is the correction for the cell's size, mostly for the ions' polarisation beyond it. The motion and its forces are only those within the cell. By the forces that set off that motion, the phonons' mean energy is 48 meV. That makes the band 0.33 eV wide at half its height in the cold, and 0.39 eV at 300 K. The two states' parabolas cross 1.0 eV up, which is the classical barrier to capture without light. Any error in HSE06's gap passes into these energies. Stiff modes rule the phonons' mean energy, and far softer ones the atoms' motion, so that Huang–Rhys factor can't be trusted. In our tests of an earlier version of this method in GaN, emission peaks were 0.15 to 0.9 eV too low, or 4 to 26% of its gap.", "These numbers aren't settled, and are only for information. With the Fermi level at the valence-band top, the formation energy came out at 5.06 eV at a charge of +3.", "N₂ is taken as no richer than at 1000 K and 1 bar, and all else is at 0 K.", "The size correction reaches 1.6 eV in the first supercell, so the energy at a charge of −3 is less sure. HSE06 often makes so wide a gap too narrow, by a few tenths of an eV or, in the widest, by over 2 eV, so levels may lie further from one edge or both than is given, and one just inside the true gap may be missed. The edges' error also passes into the formation energies of charged states, and of those with a shallow or localised carrier.", "The chemical potentials rest on energies at 0 K in r²SCAN, by our DFT code, of the elements, the host and any competing phases, each relaxed within its symmetry and searched for lower magnetic states in small cells. Those phases were picked from lists of known and predicted crystals by earlier calculations and learned potentials' estimates, so one may have been missed. Unmeasured cells that seem to be only the host with a little of the guest weren't counted."], "on HSE06": ["Our DFT code then relaxed the perfect cell and seven of the defect's structures in HSE06, on the same lattice. The perfect cell's atoms hardly moved. The valence-band top is the perfect cell's highest level, moved by HSE06's step from its k-point to the true top, and the gap of 2.4 eV is HSE06's by our DFT code.", "At each structure's end our DFT code searched for a lower electronic state, with the net spin free. The atoms were held in that search, so it can miss a state that is lower only once they have moved. For the states that count it found none more than 0.03 eV lower.", "With r²SCAN, VASP also relaxed the states that are stable or nearly so in a larger supercell, of 128 atoms whose images lie 16.0 Å apart, and corrected them likewise. That changed their energies by 0.00 eV at +1, 0.00 eV at 0 and −0.01 eV at −1. HSE06 wasn't run in that cell, and its energies at those charges are given the same changes. Any other charge takes the change of the nearest one that was repeated.", "As the Fermi level rises through the gap, the defect's charge goes from +1 to 0, then −1. (+1/0) lies 0.66 eV above the valence-band top and 1.77 eV below the conduction-band bottom. (0/−1) lies 1.86 eV above the valence-band top and 0.57 eV below the conduction-band bottom.", "Counting from the valence-band top, the study from r²SCAN's energies, in the same gap, has (+1/0) at 0.70 eV; (0/−1) at 1.84 eV.", "At a charge of −1, it has 2 Zn at 1.87 to 1.90 Å and 1 Se at 1.88 Å, and one Se atom has moved 0.9 Å away from it. At a charge of 0, with one unpaired electron and 66% of the atoms' spin on one N, it has 1 Se at 1.83 Å and 2 Zn at 1.94 to 1.99 Å, and one Se atom has moved 0.9 Å away from it.", "The defect's own relaxation in HSE06 gained 0.08 eV at +3, 0.03 eV at +2, 0.03 eV at +1, 0.01 eV at 0, 0.01 eV at −1, 0.05 eV at −2 and 0.01 eV at −3.", "At a charge of +1 the defect can capture an electron from the conduction-band bottom, which frees 1.77 eV. The atoms then move, by 4.6 amu^½ Å in mass-weighted distance, and give 0.57 eV to phonons, so the emission peaks at 1.20 eV. Of that relaxation, 0.11 eV is the correction for the cell's size, mostly for the ions' polarisation beyond it. The motion and its forces are only those within the cell. By the forces that set off that motion, the phonons' mean energy is 55 meV. That makes the band 0.42 eV wide at half its height in the cold, and 0.47 eV at 300 K. The two states' parabolas cross 0.63 eV up, which is the classical barrier to capture without light. Any error in HSE06's gap passes into these energies. Stiff modes rule the phonons' mean energy, and far softer ones the atoms' motion, so that Huang–Rhys factor can't be trusted. This hybrid's light, as it's calculated here, wasn't checked against measurement.", "HSE06 often makes so wide a gap too narrow, by a few tenths of an eV or, in the widest, by over 2 eV, so levels may lie further from one edge or both than is given, and one just inside the true gap may be missed.", "The search can miss holes that are trapped on separate anions, and the hybrid was given a further start for them only where its notes say so, on one choice of atoms. So a state with several holes may lie lower than any here, by some tenths of an eV or more, which would move or add levels on the valence band's side."], "on DD-RSH-CAM": ["Our DFT code then relaxed the perfect cell and seven of the defect's structures in DD-RSH-CAM, on the same lattice. The perfect cell's atoms hardly moved. The valence-band top is the perfect cell's highest level, moved by DD-RSH-CAM's step from its k-point to the true top, and the gap of 3.1 eV is DD-RSH-CAM's by our DFT code. DD-RSH-CAM's share of exact exchange falls from 100% at short range to 16% at long range, which is the inverse of the crystal's electronic permittivity, and is half way between at 0.4 Å.", "At each structure's end our DFT code searched for a lower electronic state, with the net spin free. The atoms were held in that search, so it can miss a state that is lower only once they have moved. For the states that count it found none more than 0.03 eV lower.", "With r²SCAN, VASP also relaxed the states that are stable or nearly so in a larger supercell, of 128 atoms whose images lie 16.0 Å apart, and corrected them likewise. That changed their energies by 0.00 eV at +1, 0.00 eV at 0 and −0.01 eV at −1. DD-RSH-CAM wasn't run in that cell, and its energies at those charges are given the same changes. Any other charge takes the change of the nearest one that was repeated.", "As the Fermi level rises through the gap, the defect's charge goes from +1 to 0, then −1. (+1/0) lies 0.97 eV above the valence-band top and 2.11 eV below the conduction-band bottom. (0/−1) lies 2.35 eV above the valence-band top and 0.73 eV below the conduction-band bottom.", "Counting from the valence-band top, the study from r²SCAN's energies, in HSE06's gap of 2.4 eV, has (+1/0) at 0.70 eV; (0/−1) at 1.84 eV.", "At a charge of −1, it has 2 Zn at 1.87 to 1.91 Å and 1 Se at 1.87 Å, and one Se atom has moved 0.9 Å away from it. At a charge of 0, with one unpaired electron and 72% of the atoms' spin on one N, it has 1 Se at 1.82 Å and 2 Zn at 1.95 to 1.99 Å, and one Se atom has moved 0.9 Å away from it.", "At a charge of −3 it can rearrange, but the best such structure that was found misses being stable by 0.47 eV where it comes nearest: it has 4 Zn at 1.93 Å.", "The defect's own relaxation in DD-RSH-CAM gained 0.13 eV at +3, 0.06 eV at +2, 0.05 eV at +1, 0.02 eV at 0, 0.03 eV at −1, 0.09 eV at −2 and 0.02 eV at −3.", "At a charge of +1 the defect can capture an electron from the conduction-band bottom, which frees 2.11 eV. The atoms then move, by 4.7 amu^½ Å in mass-weighted distance, and give 0.63 eV to phonons, so the emission peaks at 1.48 eV. Of that relaxation, 0.11 eV is the correction for the cell's size, mostly for the ions' polarisation beyond it. The motion and its forces are only those within the cell. By the forces that set off that motion, the phonons' mean energy is 58 meV. That makes the band 0.45 eV wide at half its height in the cold, and 0.50 eV at 300 K. The two states' parabolas cross 0.88 eV up, which is the classical barrier to capture without light. Any error in DD-RSH-CAM's gap passes into these energies. Stiff modes rule the phonons' mean energy, and far softer ones the atoms' motion, so that Huang–Rhys factor can't be trusted. This hybrid's light, as it's calculated here, wasn't checked against measurement.", "The search can miss holes that are trapped on separate anions, and the hybrid was given a further start for them only where its notes say so, on one choice of atoms. So a state with several holes may lie lower than any here, by some tenths of an eV or more, which would move or add levels on the valence band's side."]}, "run_times": ["HSE06 single point, with a search for lower states, in our DFT code (54 atoms): 15 s on one H200.", "HSE06 relaxation, with a search for lower states, in our DFT code (54 atoms): 16 s on one H200.", "HSE06 band edges of the host in our DFT code (2 atoms): 8 s on 16 vCPUs (AMD EPYC).", "HSE06 relaxation, with a search for lower states, in our DFT code, 7 runs (55 atoms): 364 to 5,550 s each on 8 vCPUs (AMD EPYC, Intel Xeon).", "DD-RSH-CAM single point, with a search for lower states, in our DFT code (54 atoms): 25 s on one H200.", "DD-RSH-CAM relaxation, with a search for lower states, in our DFT code (54 atoms): 17 s on one H200.", "DD-RSH-CAM band edges of the host in our DFT code (2 atoms): 11 s on 16 vCPUs (AMD EPYC).", "DD-RSH-CAM relaxation, with a search for lower states, in our DFT code, 7 runs (55 atoms): 1,508 to 6,177 s each on 8 vCPUs (Intel Xeon).", "HSE06 single point, with a search for lower states, in our DFT code (55 atoms): 650 s on 8 vCPUs (AMD EPYC).", "DD-RSH-CAM single point, with a search for lower states, in our DFT code (55 atoms): 1,053 s on 8 vCPUs (AMD EPYC).", "HSE06 single point of a reference in our DFT code (2 atoms): 8 s on 8 vCPUs (AMD EPYC).", "r²SCAN single point, with a search for lower states, in our DFT code, 4 runs (54 to 55 atoms): 45 to 126 s each on 8 vCPUs (AMD EPYC).", "r²SCAN single point of a reference in our DFT code (2 atoms): 3 s on 8 vCPUs (AMD EPYC).", "G₀W₀ of the host in our DFT code (2 atoms): 7 s on 16 vCPUs (AMD EPYC).", "G₀W₀ of a doped supercell in our DFT code (55 atoms): 355 s on 16 vCPUs (Intel Xeon)."]}